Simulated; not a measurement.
{"formula": "CuCrO2", "space_group": "P6_3/mmc", "property": "relaxed structure and formation energy", "method": {"name": "r²SCAN+U (U = 1 eV on Cr)", "program": "dft", "known_error": "On oxides and halides with a U in our tests, it missed measured formation enthalpies by 0.03 eV per atom and volumes by 1% on average. Its competing phases and elements may have used any of our builds. Put on one zero, their energies agreed within 0.13 meV per atom in nine of ten, but about one magnetic run in fifty ended in another state."}, "notes": ["A learned potential took the relaxation's first steps, and DFT finished it. No distortion of lower symmetry was looked for, except any that an order of spins or orbitals brings, so the crystal may be unstable against one.", "The hull is built from a list of measured and predicted phases of these elements, in the same method. Most of those were relaxed by a learned potential and then loosely by DFT, which in a few left the potential's cell as it was.", "The energies of the metals with a U, and of O₂, F₂ and Cl₂, each have a shift that is fitted to measured formation enthalpies.", "The formation energy is relative to fcc Cu, Cr's fitted energy and O₂'s fitted energy.", "r²SCAN binds monovalent Cu in oxides too weakly against divalent Cu and the metal, by about 0.1 eV for each Cu atom in our test against measurement. So it makes Cu₂O unstable against CuO and Cu, though the real one is stable.", "Its gap is called direct or indirect in the zone of the magnetic cell, which is 4 times as large as the crystal's primitive cell and folds its bands.", "In our tests on oxides, the gap in r²SCAN with a U missed measured ones by 0.5 eV on average, and was about as often too wide as too narrow.", "r²SCAN+U can choose the wrong magnetic order, or give one to a crystal that really has none."], "caution": "Some of these results are doubtful; see the notes after them.", "values": {"formation_energy_eV_per_atom": -1.746, "energy_above_hull_meV_per_atom": 0, "band_gap_eV": 2.14, "gap_is_direct": false, "least_direct_gap_eV": 2.23, "density_g_per_cm3": 5.62, "volume_Å3_per_atom": 10.9, "magnetic_order": "antiferromagnetic", "kind_of_order_is_decided_in_this_method": true, "net_moment_μB_per_formula_unit": 0.0, "dimensions_of_bonding": 3, "is_polar": false, "nearest_neighbours_Å": {"Cu–O": 1.84, "Cr–O": 1.99}, "neighbours": {"Cu": "2 O at 1.84 Å (180° apart)", "Cr": "6 O at 1.99 Å [CrO₆ octahedron, angles 84 to 96°]", "O": "1 Cu at 1.84 Å and 3 Cr at 1.99 Å"}, "shortest_distances_of_other_pairs_Å": {"Cu–Cu": 2.97, "Cr–Cr": 2.97, "Cu–Cr": 3.33}, "lowest_mixture_of_other_formulas": [{"formula": "Cr2O3", "space_group": "R-3c", "share_of_atoms": 0.625, "formation_energy_eV_per_atom": -2.375, "structure_is_from": "the Materials Project"}, {"formula": "CuO", "space_group": "C2/c", "share_of_atoms": 0.25, "formation_energy_eV_per_atom": -0.845, "structure_is_from": "the Materials Project"}, {"formula": "Cu", "share_of_atoms": 0.125}], "energy_above_that_mixture_meV_per_atom": -50}, "measured": ["Measured at an unlisted temperature: a = 2.974 Å and c = 11.400 Å (Zeitschrift für Kristallographie 211, 481, 1996; COD 8104065). The relaxed volume is 0.1% smaller. In the measured cell, the relaxed fractional coordinates put every atom within 0.01 Å of its measured place.", "Measured on CuCrO2 (R-3m): band gap 3.2 eV.", "Measured on CuCrO2 (delafossite 3R, R-3m): formation enthalpy -670.8 kJ/mol (powder, 298 K, third-law analysis of literature emf data with measured heat capacity).", "Measured on CuCrO2 (R-3m): smallest direct gap 3.24 eV (powder, 295 K, diffuse reflectance).", "Measured: volume 10.92 Å³/atom (diffraction)."], "structure": {"cell": {"a": 2.972, "c": 11.398}, "sites": [["Cu", "2c", "1/3", "2/3", 0.25], ["Cr", "2a", 0, 0, 0], ["O", "4f", "1/3", "2/3", 0.0888]], "relaxed_in": "r²SCAN+U (U = 1 eV on Cr)", "before_relaxation": {"source": "a measured one from the Crystallography Open Database", "space_group": "P6_3/mmc", "cell": {"a": 2.974, "c": 11.4}, "sites": [["Cu", "2c", "1/3", "2/3", 0.25], ["Cr", "2a", 0, 0, 0], ["O", "4f", "1/3", "2/3", 0.0881]]}}, "notes_on_the_results": {"notes": ["Through its 6 O, Cr shares edges with 6 Cr. That count leaves out Cu.", "Another structure of this formula, a measured one (COD 8104066) in space group R-3m, is level with the crystal, and has nearly the same volume.", "The relaxed crystal is itself among the listed phases, one from the Materials Project, and the Materials Project or the COD lists a sample in its space group.", "In its magnetic order, a distortion strains the crystal by up to 0.3% and shifts atoms by up to 0.02 Å, which is averaged out in the structure that is given.", "Occupations of the d shells' natural orbitals, out of 1 for each spin, with U = 1 eV on Cr: Cr, majority 0.98 × 3, 0.32, 0.31 and minority 0.24 × 2, 0.09 × 2, 0.08."]}, "run_times": {"relaxation_and_ground_state": ["r²SCAN+U single point, 12 runs: from 7 s (8 atoms, 128 k-points, light settings) to 69 s (32 atoms, 32 k-points, spin-polarised, light settings) on 4 vCPUs, summing to 4.3 min.", "r²SCAN+U single point, 2 runs (spin-polarised): 19 s (16 atoms, 384 k-points) and 40 s (32 atoms, 192 k-points) on 16 vCPUs (AMD EPYC).", "r²SCAN+U relaxation (8 atoms, 128 k-points, spin-polarised, 6 steps): 11 s on 4 vCPUs (AMD EPYC).", "r²SCAN+U relaxation, 2 runs (spin-polarised): 10 s (16 atoms, 48 k-points, 6 steps) and 21 s (32 atoms, 24 k-points, 5 steps) on 16 vCPUs (AMD EPYC).", "r²SCAN+U single point with band energies, 4 runs (32 atoms, 192 k-points, spin-polarised): from 53 s (bands at 58 k-points) to 62 s (bands at 10 k-points) on 16 vCPUs (AMD EPYC), summing to 3.8 min.", "Together these used 1.7 vCPU-hours."]}}